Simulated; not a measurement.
{"formula": "K3CaHP2O8", "space_group": "C2/m", "property": "band gap", "method": {"name": "HSE06, without phonons or spin–orbit coupling, but for the values that name the coupling", "program": "dft"}, "structure": {"cell": {"a": 9.881, "b": 5.725, "c": 7.398, "beta": 94.57}, "sites": [["K", "2a", 0, 0, 0], ["K", "4i", 0.331, 0, 0.3125], ["Ca", "2c", 0, 0, 0.5], ["H", "2b", 0, 0.5, 0], ["P", "4i", 0.3396, 0, 0.7529], ["O", "4i", 0.1847, 0, 0.7204], ["O", "4i", 0.3789, 0, 0.9627], ["O", "8j", 0.099, 0.2801, 0.3281]], "relaxed_in": "r²SCAN", "starting_structure": "a calculated one from the Materials Project"}, "values": {"band_gap_eV": 6.91, "gap_type": "direct", "valence_top_at": "Γ", "conduction_bottom_at": "Γ", "least_direct_gap_eV": 6.91, "band_gap_with_spin_orbit_eV": 6.91}, "ground_state": {"method": "r²SCAN", "program": "dft", "energy_above_hull_meV_per_atom": 0, "band_gap_eV": 5.85, "magnetic_order": "none"}, "notes_on_the_results": {"notes": ["Spin–orbit coupling doesn't change the gap in r²SCAN on this structure, and so is taken not to change HSE06's."], "on_the_method": {"known_error": "In our tests on 19 crystals other than halides to which it gave over 6 eV, HSE06 missed the measured gap, mostly an edge of absorption, by 0.65 eV on average, and was usually too narrow."}}, "run_times": {"this_property": ["HSE06 single point with band energies (15 atoms, 30 k-points, bands at 4 k-points): 10 s on 16 vCPUs (AMD EPYC).", "r²SCAN+SOC single point with band energies (15 atoms, 48 k-points, with a search for the band edges over many further k-points): 23 s on 16 vCPUs (Intel Xeon).", "Together these used 8.8 vCPU-minutes.", "Of these, the runs added for a study of the band edges with spin–orbit coupling (methods run: r²SCAN+SOC) used 6.1 vCPU-minutes.", "A calculation may also rest on runs that weren't added for it."]}}